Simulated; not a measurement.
{"formula": "CrPSe", "space_group": "P2_13", "property": "orbital make-up of the electronic states", "method": {"name": "r²SCAN, with Löwdin's projections of the states", "program": "our DFT code", "known_error": "In our tests on 61 crystals, our DFT code and VASP agreed within 0.05 eV on a centre and 1 point on a share nine times in ten, but another choice of orbitals often changes a share by 10 to 60% of itself, and typically moves a centre by 0.1 eV, or by 0.3 for an early metal's d and 0.7 for a metal's p."}, "notes": ["Our DFT code projects the states on free atoms' orbitals, made orthogonal by Löwdin's method, and our own script averages over energy, so counts and shares are approximate.", "A shell's centre is the mean energy of the middle 80% of its filled states, over all its element's atoms, and its marks are the means around their 10% and 90% points. Its count includes its share of the bonds, so a formally empty shell has one too.", "Energies are from the valence-band top, and states are counted down to −17 eV. A shell may have gaps between its marks, so its centre is a mean and needn't be a level. Weight in a distant band can pull a mark far out, and the centre too.", "The shares of the highest filled and the lowest empty state are means over any states that are degenerate with them. Those within 0.3 eV can differ, since a flatter band nearby can outweigh that state.", "The rest of the states lies in shells that aren't named, such as most elements' outer s, or in no orbital, as between the atoms. Most metals' empty p shells aren't projected on, so their neighbours' counts and shares take in part of that weight.", "These states are calculated without spin–orbit coupling, which would split Se 4p.", "The remaining notes are on the crystal's structure and ground state.", "r²SCAN can choose the wrong magnetic order, or give one to a crystal that really has none."], "caution": "The crystal's structure or ground state is in some doubt; see the notes after the results.", "values": {"filled_shells": {"Cr 3d": {"electrons_per_atom": 4.8, "centre_eV": -1.77, "lower_mark_eV": -4.5, "upper_mark_eV": -0.8}, "P 3p": {"electrons_per_atom": 3.6, "centre_eV": -2.58, "lower_mark_eV": -6.2, "upper_mark_eV": -0.7}, "Se 4p": {"electrons_per_atom": 4.4, "centre_eV": -3.4, "lower_mark_eV": -6.5, "upper_mark_eV": -0.9}}, "shares_within_0.3_eV_of_the_valence_band_top_percent": {"P 3p": 38, "Se 4p": 34, "Cr 3d": 21, "the rest": 6}, "shares_within_0.3_eV_of_the_conduction_band_bottom_percent": {"Cr 3d": 60, "P 3p": 13, "Se 4p": 12, "the rest": 16}, "shares_of_the_highest_filled_state_percent": {"Se 4p": 40, "P 3p": 38, "Cr 3d": 15, "the rest": 6}, "shares_of_the_lowest_empty_state_percent": {"Cr 3d": 70, "P 3p": 8, "Se 4p": 4, "the rest": 18}, "other_spins_edge_below_the_valence_band_top_eV": 0.17, "other_spins_edge_above_the_conduction_band_bottom_eV": 0.18, "top_and_bottom_have_opposite_spins": false}, "structure": {"cell": {"a": 5.988}, "sites": [["Cr", "4a", 0.0115, 0.0115, 0.0115], ["P", "4a", 0.6106, 0.6106, 0.6106], ["Se", "4a", 0.3888, 0.3888, 0.3888]], "relaxed_in": "r²SCAN", "starting_structure": "a calculated one from the Alexandria database"}, "ground_state": {"method": "r²SCAN", "program": "our DFT code", "energy_above_hull_meV_per_atom": 73, "magnetic_order": "ferromagnetic"}, "notes_on_the_results": {"notes": ["The remaining notes are on the crystal's structure and ground state.", "Without a U, the gap in r²SCAN of a compound with moments on an open d shell can be several times too narrow."]}, "run_times": {"this_property": ["Our DFT code, r²SCAN single point with density of states (12 atoms, 5×5×5 k-mesh, 10×10×10 k-mesh for the density of states, spin-polarised): 34 s on 16 vCPUs (AMD EPYC)."]}}